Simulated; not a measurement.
{"formula": "BaZnCl4", "space_group": "Pbcn", "property": "relaxed structure and formation energy", "method": {"name": "r²SCAN+rVV10", "program": "dft", "known_error": "On compounds with a large volume per atom in our tests, it missed measured formation enthalpies by 0.06 eV per atom and volumes by 1.7% on average. Its competing phases and elements may have used any of our builds. Put on one zero, their energies agreed within 0.13 meV per atom in nine of ten, but about one magnetic run in fifty ended in another state."}, "notes": ["A learned potential took the relaxation's first steps, and DFT finished it. No distortion of lower symmetry was looked for, except any that an order of spins or orbitals brings, so the crystal may be unstable against one.", "The hull is built from a list of measured and predicted phases of these elements, in the same method. Most of those were relaxed by a learned potential and then loosely by DFT, which in a few left the potential's cell as it was.", "A label such as Cl1 counts that element's sites, in the structure's order.", "The formation energy is relative to bcc Ba, hcp Zn and Cl₂ molecules.", "The gap of a halide in r²SCAN+rVV10 is typically 25 to 35% too narrow, by our tests."], "structure": {"cell": {"a": 6.487, "b": 15.28, "c": 6.755}, "sites": [["Ba", "4c", 0, 0.1291, 0.25], ["Zn", "4c", 0, 0.3897, 0.25], ["Cl", "8d", 0.1425, 0.299, 0.0189], ["Cl", "8d", 0.2458, 0.037, 0.9071]], "relaxed_in": "r²SCAN+rVV10", "before_relaxation": {"source": "a measured one from the Crystallography Open Database", "space_group": "Pbcn", "cell": {"a": 6.49, "b": 15.374, "c": 6.824}, "sites": [["Ba", "4c", 0, 0.1293, 0.25], ["Zn", "4c", 0, 0.3907, 0.25], ["Cl", "8d", 0.1468, 0.2992, 0.0234], ["Cl", "8d", 0.2449, 0.0368, 0.9085]]}}, "values": {"formation_energy_eV_per_atom": -2.229, "energy_above_hull_meV_per_atom": 0, "cohesive_energy_eV_per_atom": 3.76, "band_gap_eV": 5.37, "gap_is_direct": true, "least_direct_gap_eV": 5.37, "density_g_per_cm3": 3.42, "volume_Å3_per_atom": 27.9, "magnetic_order": "none", "dimensions_of_bonding": 3, "is_polar": false, "nearest_neighbours_Å": {"Zn–Cl": 2.26, "Ba–Cl": 3.14}, "neighbours": {"Ba": "8 Cl (4 at 3.14, 2 at 3.17 and 2 at 3.18 Å) [BaCl₈ triangular dodecahedron]", "Zn": "4 Cl (2 at 2.26 and 2 at 2.28 Å) [ZnCl₄ tetrahedron, angles 105 to 121°]", "Cl1": "1 Zn at 2.28 Å and 2 Ba at 3.14 and 3.17 Å", "Cl2": "1 Zn at 2.26 Å and 2 Ba at 3.14 and 3.18 Å"}, "shortest_distances_of_other_pairs_Å": {"Ba–Zn": 3.98}, "lowest_mixture_of_other_formulas": [{"formula": "BaCl2", "space_group": "Pnma", "share_of_atoms": 0.5, "formation_energy_eV_per_atom": -3.03, "structure_is_from": "the Materials Project"}, {"formula": "ZnCl2", "space_group": "P4_2/nmc", "share_of_atoms": 0.5, "formation_energy_eV_per_atom": -1.424, "structure_is_from": "the Materials Project"}], "energy_above_that_mixture_meV_per_atom": -2}, "measured": ["Measured at an unlisted temperature: a = 6.490 Å, b = 15.374 Å and c = 6.824 Å (Wickleder, Journal of Solid State Chemistry 162, 237, 2001; COD 1536520). The relaxed volume is 1.7% smaller. In the measured cell, the relaxed fractional coordinates put every atom within 0.05 Å of its measured place.", "Measured: volume 28.37 Å³/atom (diffraction)."], "notes_on_the_results": {"notes": ["Through its 8 Cl, Ba shares edges with 2 Ba and 1 Zn, and corners with 4 Ba and 6 Zn. Through its 4 Cl, Zn shares an edge with 1 Ba, and corners with 6 Ba.", "Another structure of this formula, one from the Materials Project in space group Pnna, lies 2 meV per atom below the crystal, which counts as a tie, and has nearly the same volume.", "The relaxed crystal is itself among the listed phases, one from the Materials Project, and the Materials Project or the COD lists a sample in its space group.", "No moments survive from a start with parallel spins.", "The band gap is direct, at Γ."]}, "run_times": {"relaxation_and_ground_state": ["r²SCAN+rVV10 single point, 2 runs (24 atoms): 12 s (18 k-points, spin-polarised) and 12 s (60 k-points) on 16 vCPUs (AMD EPYC).", "r²SCAN+rVV10 relaxation (24 atoms, 18 k-points, 4 steps): 12 s on 16 vCPUs (AMD EPYC).", "r²SCAN+rVV10 single point with band energies (24 atoms, 18 k-points, bands at 36 k-points): 20 s on 16 vCPUs (AMD EPYC).", "r²SCAN+rVV10 single point with band energies (24 atoms, 18 k-points, bands at 4 k-points): 19 s on 4 vCPUs (AMD EPYC).", "Together these used 16 vCPU-minutes."]}}